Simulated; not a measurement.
{"formula": "YMn2Si", "space_group": "R3m", "property": "altermagnetism and spin splitting", "method": {"name": "r²SCAN", "program": "dft", "known_error": "Its classing of a given order agreed with a second analysis for all 137 antiferromagnets in our tests, so it is as sure as the calculated order and structure."}, "notes": ["In the calculated order, spins are opposed in all of the Mn1–Mn2 pairs at 2.42 Å. An element's sites are numbered as they come in the structure. The real crystal's pattern can be another.", "The remaining notes are on the crystal's structure and ground state.", "r²SCAN can give a metal moments that are too large, or that the real one lacks, and can choose the wrong order.", "r²SCAN's large moments on Mn made several metals' volumes over 5% too large in our tests."], "values": {"is_altermagnet": false, "largest_spin_moment_within_a_sphere_μB": 3.35}, "structure": {"cell": {"a": 4.106, "c": 15.185}, "sites": [["Y", "3a", 0, 0, 0], ["Mn", "3a", 0, 0, 0.2011], ["Mn", "3a", 0, 0, 0.5034], ["Si", "3a", 0, 0, 0.7906]], "relaxed_in": "r²SCAN", "starting_structure": "a calculated one from the Alexandria database"}, "ground_state": {"method": "r²SCAN", "program": "dft", "energy_above_hull_meV_per_atom": 102, "magnetic_order": "antiferromagnetic"}, "notes_on_the_results": {"notes": ["It isn't an altermagnet, since a translation takes one spin's atoms to the other's, which makes the two spins' bands the same at every k-point. None of the orders that were searched is one."]}}